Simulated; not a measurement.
{"formula": "HfIrZnAl", "space_group": "F-43m", "property": "Bader charges", "method": {"name": "r²SCAN, with Bader's analysis of the density", "program": "our DFT code", "known_error": "In our tests on over 100 crystals, our DFT code's and VASP's mean charges of an element differed by 0.01 e in the median, and by about 0.3 e at most, in perchlorates, where our DFT code's match a calculation with all the electrons."}, "notes": ["A Bader charge is not an oxidation state: in a salt it's usually smaller, and in an alloy it also counts how the atoms share the space.", "Our own script averages the atoms' charges, and gives any maximum of the density on a bond between two like atoms of a non-metal or metalloid to those atoms.", "The values leave out spin–orbit coupling.", "The remaining notes are on the crystal's structure and ground state.", "In an intermetallic compound, boride, carbide or silicide of a transition metal, the gap in r²SCAN can be too wide as well as too narrow."], "values": {"mean_charges_e": {"Hf": 1.59, "Ir": -2.99, "Zn": -0.25, "Al": 1.65}, "mean_basin_volumes_Å3": {"Hf": 12.8, "Ir": 27.9, "Zn": 14.4, "Al": 7.6}}, "structure": {"cell": {"a": 6.303}, "sites": [["Hf", "4a", 0, 0, 0], ["Ir", "4c", 0.25, 0.25, 0.25], ["Zn", "4d", 0.75, 0.75, 0.75], ["Al", "4b", 0.5, 0.5, 0.5]], "relaxed_in": "r²SCAN", "starting_structure": "a calculated one from the Alexandria database"}, "ground_state": {"method": "r²SCAN", "program": "our DFT code", "energy_above_hull_meV_per_atom": 76, "magnetic_order": "none"}, "run_times": {"this_property": ["Our DFT code, r²SCAN single point with Bader charges (4 atoms, 9×9×9 k-mesh): 7 s on 4 vCPUs (AMD EPYC)."]}}